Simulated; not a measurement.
{"formula": "YPd5Ga2", "space_group": "I4/mmm", "property": "Bader charges", "method": {"name": "r²SCAN, with Bader's analysis of the density", "program": "our DFT code", "known_error": "In our tests on over 100 crystals, our DFT code's and VASP's mean charges of an element differed by 0.01 e in the median, and by about 0.3 e at most, in perchlorates, where our DFT code's match a calculation with all the electrons."}, "notes": ["A Bader charge is not an oxidation state: in a salt it's usually smaller, and in an alloy it also counts how the atoms share the space.", "Our own script averages the atoms' charges, and gives any maximum of the density on a bond between two like atoms of a non-metal or metalloid to those atoms.", "Electrons between the atoms, as in an electride, count as an atom's unless the density has a maximum there."], "values": {"mean_charges_e": {"Y": 1.76, "Pd": -0.6, "Ga": 0.63}, "mean_basin_volumes_Å3": {"Y": 13.6, "Pd": 18.1, "Ga": 11.4}}, "structure": {"cell": {"a": 4.124, "c": 14.904}, "sites": [["Y", "2a", 0, 0, 0], ["Pd", "2b", 0, 0, 0.5], ["Pd", "8g", 0, 0.5, 0.1433], ["Ga", "4e", 0, 0, 0.2542]], "relaxed_in": "r²SCAN", "starting_structure": "a calculated one, made by putting other elements into a structure from the Materials Project or the Crystallography Open Database and relaxing it with the learned potential PET-OMat"}, "ground_state": {"method": "r²SCAN", "program": "our DFT code", "energy_above_hull_meV_per_atom": 10, "magnetic_order": "none"}, "run_times": {"this_property": ["Our DFT code, r²SCAN single point with Bader charges (8 atoms, 800 k-points): 25 s on 4 vCPUs (AMD EPYC)."]}}